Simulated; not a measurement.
{"formula": "Cu3GaSe4", "space_group": "I-42m", "property": "electric field gradients and quadrupole couplings", "method": {"name": "r²SCAN", "program": "dft", "known_error": "In our tests on 74 crystals, 83 quadrupole couplings of various elements lay typically 10% from the measured ones, and within 25% four times in five, though small ones can be far off."}, "notes": ["The gradients are for atoms at rest. Vzz is the tensor's principal value of largest size. A coupling is the size of eQVzz/h, for the isotope's tabulated quadrupole moment Q (Stone, IAEA, INDC(NDS)-0833, 2021). A site's number counts its element's sites in the structure's order."], "caution": "Some of these results are doubtful; see the notes after them.", "values": {"sites": {"Cu1": {"Vzz_1e21_V_per_m2": -0.12, "asymmetry": 0.0, "Vzz_axis": "along c", "isotope": "63Cu", "quadrupole_coupling_size_MHz": 0.62, "highest_NQR_line_MHz": 0.31}, "Cu2": {"Vzz_1e21_V_per_m2": 0.07, "asymmetry": 0.0, "Vzz_axis": "along c", "isotope": "63Cu", "quadrupole_coupling_size_MHz": 0.386, "highest_NQR_line_MHz": 0.193}, "Ga": {"Vzz_1e21_V_per_m2": -0.24, "asymmetry": 0.0, "isotope": "69Ga", "quadrupole_coupling_size_MHz": 0.984, "highest_NQR_line_MHz": 0.492}, "Se": {"Vzz_1e21_V_per_m2": 11.1, "asymmetry": 0.14}}}, "structure": {"cell": {"a": 5.488, "c": 11.137}, "sites": [["Cu", "2a", 0, 0, 0], ["Cu", "4d", 0, 0.5, 0.25], ["Ga", "2b", 0, 0, 0.5], ["Se", "8i", 0.2461, 0.2461, 0.1268]], "relaxed_in": "r²SCAN", "starting_structure": "a calculated one from the Open Quantum Materials Database"}, "ground_state": {"method": "r²SCAN", "program": "dft", "energy_above_hull_meV_per_atom": 0, "magnetic_order": "none"}, "notes_on_the_results": {"notes": ["By Löwdin's projections, Cu1's d orbitals hold 9.68 electrons, and dxy + dx²−y² − (dxz + dyz)/2 − dz² is −0.01, with z along the axis of Vzz; Cu2's d orbitals hold 9.68 electrons, and dxy + dx²−y² − (dxz + dyz)/2 − dz² is +0.02, with z along the axis of Vzz. These counts move charge from anions to cations, so they compare only between sites with like neighbours, and to about 0.03 electron. A positive imbalance makes Vzz more positive, but uneven p orbitals, which aren't counted, often outweigh it.", "At Ga and Se, a coarser mesh of k-points may change the gradient by up to a quarter, or by 0.04 × 10²¹ V/m² where it is small."]}, "run_times": {"this_property": ["r²SCAN single point with electric field gradients (8 atoms, 15×15×15 k-mesh): 29 s on 16 vCPUs (AMD EPYC).", "r²SCAN single point with electric field gradients (8 atoms, 1,024 k-points): 51 s on 4 vCPUs (AMD EPYC).", "r²SCAN single point (8 atoms, 600 k-points): 45 s on 4 vCPUs (AMD EPYC).", "Together these used 14 vCPU-minutes."]}}